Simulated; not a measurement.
{"formula": "KAm2NbO6", "space_group": "C2/m", "property": "orbital make-up of the electronic states", "method": {"name": "r²SCAN, with Löwdin's projections of the states", "program": "our DFT code", "known_error": "In our tests on 61 crystals, our DFT code and VASP agreed within 0.05 eV on a centre and 1 point on a share nine times in ten, but another choice of orbitals often changes a share by 10 to 60% of itself, and typically moves a centre by 0.1 eV, or by 0.3 for an early metal's d and 0.7 for a metal's p."}, "notes": ["Our DFT code projects the states on free atoms' orbitals, made orthogonal by Löwdin's method, and our own script averages over energy, so counts and shares are approximate.", "A shell's centre is the mean energy of the middle 80% of its filled states, over all its element's atoms, and its marks are the means around their 10% and 90% points. Its count includes its share of the bonds, so a formally empty shell has one too.", "What a shell has below the lowest energy that is counted, as in the 2s bands of N, O and F, is left out, so its count can be short.", "Energies are from the valence-band top, and states are counted down to −12 eV, or −17 for K 3p. A shell may have gaps between its marks, so its centre is a mean and needn't be a level. Weight in a distant band can pull a mark far out, and the centre too.", "In reality the 5f states of Am are much changed by spin–orbit coupling and by correlation, which are left out, so their figures are only a rough guide.", "The shares of the highest filled and the lowest empty state are means over any states that are degenerate with them. Those within 0.3 eV can differ, since a flatter band nearby can outweigh that state.", "The rest of the states lies in shells that aren't named, such as most elements' outer s, or in no orbital, as between the atoms. Most metals' empty p shells aren't projected on, so their neighbours' counts and shares take in part of that weight.", "The d shell of Am is wide enough to take in part of the neighbours' states, so its weight in the filled states can be too high.", "The remaining notes are on the crystal's structure and ground state.", "Nearly all the compounds of Am from which the hull is built are copies of like elements' compounds, so a missing competing phase is likelier than usual.", "A partly filled 5f shell has several states in r²SCAN, and a calculation can end in one that is up to 0.1 eV per atom above the lowest, with another gap and another ranking of the magnetic orders. In our tests against measurement, r²SCAN bound trivalent americium too weakly, by about 0.8 eV for each Am atom, and tetravalent by 0.4. So it can make americium divalent where it really isn't.", "The ground state's moments on americium are the spins alone, without the orbital moments that spin–orbit coupling brings. In trivalent americium, the usual kind, the orbital moment cancels the spin, so americium may really have no moment.", "r²SCAN puts the filled 5f levels of americium too high and the empty ones too low, so the real gap may be much wider than r²SCAN's, as it was by 1.5 to 2 eV in our tests of three dioxides.", "The ground state's band edges weren't searched for again with spin–orbit coupling, so its gap with that may be too wide. The ground state's two gaps alone don't show whether spin–orbit coupling has inverted the bands.", "With spin–orbit coupling a gap in r²SCAN is usually too narrow, unless the bands are inverted, so it needn't be nearer the real one than the gap without.", "r²SCAN can choose the wrong magnetic order, or give one to a crystal that really has none."], "values": {"filled_shells": {"K 3p": {"electrons_per_atom": 5.9, "centre_eV": -14.11, "lower_mark_eV": -14.4, "upper_mark_eV": -13.7}, "Am 6d": {"electrons_per_atom": 1.1, "centre_eV": -4.58, "lower_mark_eV": -5.8, "upper_mark_eV": -3.0}, "Am 5f": {"electrons_per_atom": 6.2, "centre_eV": -0.69, "lower_mark_eV": -2.5, "upper_mark_eV": -0.1}, "Nb 4d": {"electrons_per_atom": 2.6, "centre_eV": -5.5, "lower_mark_eV": -6.0, "upper_mark_eV": -4.3}, "O 2p": {"electrons_per_atom": 4.8, "centre_eV": -4.07, "lower_mark_eV": -5.7, "upper_mark_eV": -2.8}}, "shares_within_0.3_eV_of_the_valence_band_top_percent": {"Am 5f": 89, "O 2p": 8, "Am 6d": 1, "Nb 4d": 1, "the rest": 1}, "shares_within_0.3_eV_of_the_conduction_band_bottom_percent": {"Am 5f": 84, "O 2p": 8, "Am 6d": 3, "Nb 4d": 2, "the rest": 2}, "shares_of_the_highest_filled_state_percent": {"Am 5f": 83, "O 2p": 15, "the rest": 1}, "shares_of_the_lowest_empty_state_percent": {"Am 5f": 82, "Am 6d": 6, "O 2p": 5, "Nb 4d": 5, "the rest": 2}}, "structure": {"cell": {"a": 12.511, "b": 5.665, "c": 8.746, "beta": 105.95}, "sites": [["K", "4i", 0.1157, 0, 0.4798], ["Am", "4i", 0.1302, 0, 0.93], ["Am", "4i", 0.4112, 0, 0.796], ["Nb", "4i", 0.3412, 0, 0.2947], ["O", "4g", 0, 0.2494, 0], ["O", "4i", 0.3259, 0, 0.4973], ["O", "8j", 0.0469, 0.2666, 0.7106], ["O", "8j", 0.2354, 0.2361, 0.166]], "relaxed_in": "r²SCAN", "starting_structure": "a guess, made by putting other elements into another crystal's structure, with its cell estimated from like compounds, by learned potentials and a fit to DFT's volumes"}, "ground_state": {"method": "r²SCAN", "program": "our DFT code", "energy_above_hull_meV_per_atom": 0, "magnetic_order": "antiferromagnetic"}, "notes_on_the_results": {"notes": ["The highest energy at which K 3p holds most of the states is −13.71 eV, and the next band begins 7.30 eV above that."]}, "run_times": {"this_property": ["Our DFT code, r²SCAN single point with density of states (40 atoms, 6×6×6 k-mesh, 11×11×11 k-mesh for the density of states, spin-polarised): 34 min on 16 vCPUs (Intel Xeon)."]}}